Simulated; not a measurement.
{"formula": "Ta3O7F", "space_group": "Cmmm", "property": "electronic permittivity and Born charges", "method": {"name": "HSE06 perturbation theory, with the ions held, on the structure from r²SCAN", "program": "dft", "known_error": "In our tests of HSE06 on 19 crystals without moments, the electronic permittivity was typically 2% from the measured one, and at worst 35% too low."}, "notes": ["The indices and the reflectance, at normal incidence, hold well below the gap and above the vibrations, and the polarisability is by Clausius and Mossotti's relation. A single permittivity is a mean over directions, and the single index and the reflectance follow from the mean electronic permittivity. The principal indices are listed lowest first, and the birefringence is their spread.", "Tensors have x along a and y in the plane of a and b, and a Born tensor is that of the atom at its site's listed position, with a row for each direction of the field. An element's sites are numbered in the structure's order.", "The values leave out spin–orbit coupling.", "The remaining notes are on the crystal's structure and ground state.", "The gap in r²SCAN is typically 20 to 30% too narrow, by our tests."], "caution": "Some of these results are doubtful; see the notes after them.", "structure": {"cell": {"a": 6.443, "b": 10.71, "c": 3.843}, "sites": [["Ta", "2a", 0, 0, 0], ["Ta", "4i", 0, 0.302, 0], ["O", "2d", 0, 0, 0.5], ["O", "4j", 0, 0.3147, 0.5], ["O", "8p", 0.1913, 0.1463, 0], ["F", "2b", 0.5, 0, 0]], "relaxed_in": "r²SCAN", "starting_structure": "a calculated one from the Materials Project"}, "values": {"electronic_permittivity": 4.69, "refractive_index": 2.17, "principal_refractive_indices": [2.035, 2.038, 2.403], "birefringence": 0.369, "reflectance_below_the_gap": 0.136, "electronic_polarisability_Å3_per_formula_unit": 17.5, "electronic_permittivity_tensor": [[4.16, 0, 0], [0, 4.14, 0], [0, 0, 5.78]], "born_charges_e": [{"site": "Ta1", "mean": 7.91, "tensor": [[5.29, 0, 0], [0, 8.74, 0], [0, 0, 9.7]]}, {"site": "Ta2", "mean": 7.32, "tensor": [[6.89, 0, 0], [0, 5.4, 0], [0, 0, 9.65]]}, {"site": "O1", "mean": -3.31, "tensor": [[-1.06, 0, 0], [0, -1.41, 0], [0, 0, -7.46]]}, {"site": "O2", "mean": -3.34, "tensor": [[-1.32, 0, 0], [0, -1.09, 0], [0, 0, -7.6]]}, {"site": "O3", "mean": -2.73, "tensor": [[-3.62, -0.81, 0], [-0.66, -3.19, 0], [0, 0, -1.37]]}, {"site": "F", "mean": -1.65, "tensor": [[-0.91, 0, 0], [0, -3.18, 0], [0, 0, -0.86]]}]}, "ground_state": {"method": "r²SCAN", "program": "dft", "energy_above_hull_meV_per_atom": 0, "magnetic_order": "none"}, "notes_on_the_results": {"notes": ["The structure's stability wasn't tested in HSE06. In r²SCAN a vibration at Γ is imaginary, at 54i cm⁻¹.", "The remaining notes are on the crystal's structure and ground state.", "Learned potentials relaxed some other structures of this formula and put them higher, and DFT didn't calculate them, so one may still be lower."]}, "run_times": {"this_property": ["HSE06 single point (11 atoms, 24 k-points): 9 s on 16 vCPUs (AMD EPYC).", "HSE06 DFPT permittivity and Born charges with their ground state (11 atoms, 24 k-points, 96-point k-mesh for the field's response in a reduced basis, 720-point k-mesh for the sum of the electric susceptibility, 12-point k-mesh for the exact exchange in that response): 21 min on 16 vCPUs (AMD EPYC).", "Together these used 5.5 vCPU-hours."]}}